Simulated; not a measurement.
{"formula": "C10H18N2O7Zn", "space_group": "P-1", "property": "electric field gradients and quadrupole couplings", "method": {"name": "r²SCAN+rVV10", "program": "dft", "known_error": "In our tests on 74 crystals, 83 quadrupole couplings of various elements lay typically 10% from the measured ones, and within 25% four times in five, though small ones can be far off."}, "notes": ["The gradients are for atoms at rest. Vzz is the tensor's principal value of largest size. A coupling is the size of eQVzz/h, for the isotope's tabulated quadrupole moment Q (Stone, IAEA, INDC(NDS)-0833, 2021). A site's number counts its element's sites in the structure's order.", "Our tests had no ²H, and no ¹⁴N in a molecule. Where water or a CH₃, NH₃ or NH₄ group turns, a measured coupling is an average, and can be far smaller.", "The remaining notes are on the crystal's structure and ground state.", "The gap in r²SCAN+rVV10 is typically 20 to 30% too narrow, by our tests."], "caution": "Some of these results are doubtful; see the notes after them.", "values": {"sites": {"N1": {"Vzz_1e21_V_per_m2": -5.82, "asymmetry": 0.55, "Vzz_axis": "at 63° to the line to its nearest atom, an H", "isotope": "14N", "quadrupole_coupling_size_MHz": 2.88, "highest_NQR_line_MHz": 2.56}, "N2": {"Vzz_1e21_V_per_m2": -5.56, "asymmetry": 0.65, "Vzz_axis": "at 65° to the line to its nearest atom, an H", "isotope": "14N", "quadrupole_coupling_size_MHz": 2.75, "highest_NQR_line_MHz": 2.51}, "H1": {"Vzz_1e21_V_per_m2": 2.7, "asymmetry": 0.06, "isotope": "2H", "quadrupole_coupling_size_MHz": 0.187, "highest_NQR_line_MHz": 0.143}, "H2": {"Vzz_1e21_V_per_m2": 3.05, "asymmetry": 0.11, "isotope": "2H", "quadrupole_coupling_size_MHz": 0.211, "highest_NQR_line_MHz": 0.164}, "H3": {"Vzz_1e21_V_per_m2": 3.34, "asymmetry": 0.09, "isotope": "2H", "quadrupole_coupling_size_MHz": 0.23, "highest_NQR_line_MHz": 0.178}, "H4": {"Vzz_1e21_V_per_m2": 3.31, "asymmetry": 0.13, "isotope": "2H", "quadrupole_coupling_size_MHz": 0.229, "highest_NQR_line_MHz": 0.179}, "H5": {"Vzz_1e21_V_per_m2": 2.93, "asymmetry": 0.07, "isotope": "2H", "quadrupole_coupling_size_MHz": 0.202, "highest_NQR_line_MHz": 0.155}, "H6": {"Vzz_1e21_V_per_m2": 2.65, "asymmetry": 0.05, "isotope": "2H", "quadrupole_coupling_size_MHz": 0.183, "highest_NQR_line_MHz": 0.14}, "H7": {"Vzz_1e21_V_per_m2": 2.66, "asymmetry": 0.05, "isotope": "2H", "quadrupole_coupling_size_MHz": 0.184, "highest_NQR_line_MHz": 0.14}, "H8": {"Vzz_1e21_V_per_m2": 3.24, "asymmetry": 0.13, "isotope": "2H", "quadrupole_coupling_size_MHz": 0.224, "highest_NQR_line_MHz": 0.175}, "H9": {"Vzz_1e21_V_per_m2": 3.18, "asymmetry": 0.11, "isotope": "2H", "quadrupole_coupling_size_MHz": 0.22, "highest_NQR_line_MHz": 0.171}, "H10": {"Vzz_1e21_V_per_m2": 3.22, "asymmetry": 0.13, "isotope": "2H", "quadrupole_coupling_size_MHz": 0.223, "highest_NQR_line_MHz": 0.174}, "H11": {"Vzz_1e21_V_per_m2": 2.89, "asymmetry": 0.03, "isotope": "2H", "quadrupole_coupling_size_MHz": 0.199, "highest_NQR_line_MHz": 0.151}, "H12": {"Vzz_1e21_V_per_m2": 2.65, "asymmetry": 0.06, "isotope": "2H", "quadrupole_coupling_size_MHz": 0.183, "highest_NQR_line_MHz": 0.14}, "H13": {"Vzz_1e21_V_per_m2": 2.93, "asymmetry": 0.05, "isotope": "2H", "quadrupole_coupling_size_MHz": 0.202, "highest_NQR_line_MHz": 0.154}, "H14": {"Vzz_1e21_V_per_m2": 2.99, "asymmetry": 0.05, "isotope": "2H", "quadrupole_coupling_size_MHz": 0.207, "highest_NQR_line_MHz": 0.157}, "H15": {"Vzz_1e21_V_per_m2": 2.89, "asymmetry": 0.11, "isotope": "2H", "quadrupole_coupling_size_MHz": 0.2, "highest_NQR_line_MHz": 0.155}, "H16": {"Vzz_1e21_V_per_m2": 2.86, "asymmetry": 0.11, "isotope": "2H", "quadrupole_coupling_size_MHz": 0.198, "highest_NQR_line_MHz": 0.154}, "H17": {"Vzz_1e21_V_per_m2": 3.36, "asymmetry": 0.13, "isotope": "2H", "quadrupole_coupling_size_MHz": 0.232, "highest_NQR_line_MHz": 0.182}, "H18": {"Vzz_1e21_V_per_m2": 3.46, "asymmetry": 0.13, "isotope": "2H", "quadrupole_coupling_size_MHz": 0.239, "highest_NQR_line_MHz": 0.187}, "Zn": {"Vzz_1e21_V_per_m2": -3.49, "asymmetry": 0.39, "isotope": "67Zn", "quadrupole_coupling_size_MHz": 10.3, "highest_NQR_line_MHz": 3.0}, "C1": {"Vzz_1e21_V_per_m2": 2.54, "asymmetry": 0.33}, "C2": {"Vzz_1e21_V_per_m2": 2.62, "asymmetry": 0.3}, "C3": {"Vzz_1e21_V_per_m2": 2.85, "asymmetry": 0.14}, "C4": {"Vzz_1e21_V_per_m2": 3.54, "asymmetry": 0.08}, "C5": {"Vzz_1e21_V_per_m2": 3.69, "asymmetry": 0.43}, "C6": {"Vzz_1e21_V_per_m2": 3.57, "asymmetry": 0.1}, "C7": {"Vzz_1e21_V_per_m2": 3.73, "asymmetry": 0.44}, "C8": {"Vzz_1e21_V_per_m2": 3.56, "asymmetry": 0.03}, "C9": {"Vzz_1e21_V_per_m2": 2.33, "asymmetry": 0.49}, "C10": {"Vzz_1e21_V_per_m2": 2.23, "asymmetry": 0.54}, "O1": {"Vzz_1e21_V_per_m2": -11.5, "asymmetry": 0.91, "isotope": "17O", "quadrupole_coupling_size_MHz": 7.14, "highest_NQR_line_MHz": 1.92}, "O2": {"Vzz_1e21_V_per_m2": -13.4, "asymmetry": 0.44, "isotope": "17O", "quadrupole_coupling_size_MHz": 8.27, "highest_NQR_line_MHz": 2.4}, "O3": {"Vzz_1e21_V_per_m2": -12.9, "asymmetry": 0.47, "isotope": "17O", "quadrupole_coupling_size_MHz": 8.0, "highest_NQR_line_MHz": 2.31}, "O4": {"Vzz_1e21_V_per_m2": -12.5, "asymmetry": 0.8, "isotope": "17O", "quadrupole_coupling_size_MHz": 7.72, "highest_NQR_line_MHz": 2.11}, "O5": {"Vzz_1e21_V_per_m2": 10.4, "asymmetry": 0.84, "isotope": "17O", "quadrupole_coupling_size_MHz": 6.47, "highest_NQR_line_MHz": 1.75}, "O6": {"Vzz_1e21_V_per_m2": 10.3, "asymmetry": 0.81, "isotope": "17O", "quadrupole_coupling_size_MHz": 6.37, "highest_NQR_line_MHz": 1.74}, "O7": {"Vzz_1e21_V_per_m2": -13.0, "asymmetry": 0.83, "isotope": "17O", "quadrupole_coupling_size_MHz": 8.05, "highest_NQR_line_MHz": 2.19}}}, "structure": {"cell": {"a": 5.405, "b": 10.226, "c": 12.059, "alpha": 82.73, "beta": 87.42, "gamma": 89.81}, "sites": [["N", "2i", 0.0771, 0.0348, 0.1452], ["N", "2i", 0.2491, 0.9859, 0.606], ["H", "2i", 0.0558, 0.1479, -0.0115], ["H", "2i", 0.0125, 0.3641, 0.469], ["H", "2i", 0.0302, 0.3452, 0.3411], ["H", "2i", 0.0525, 0.6821, 0.347], ["H", "2i", 0.0454, 0.5714, 0.0454], ["H", "2i", 0.104, 0.0959, 0.4012], ["H", "2i", 0.0971, 0.9219, 0.4068], ["H", "2i", 0.1654, 0.9503, 0.1759], ["H", "2i", 0.1841, 0.1088, 0.1674], ["H", "2i", 0.164, 0.5451, 0.3939], ["H", "2i", 0.1889, 0.4771, 0.7436], ["H", "2i", 0.2808, 0.0229, 0.9926], ["H", "2i", 0.2303, 0.3488, 0.0945], ["H", "2i", 0.2506, 0.7669, 0.1001], ["H", "2i", 0.3427, 0.0709, 0.5746], ["H", "2i", 0.3397, 0.9079, 0.5764], ["H", "2i", 0.378, 0.2826, 0.4564], ["H", "2i", 0.3953, 0.721, 0.4653], ["Zn", "2i", 0.2563, 0.9642, 0.7725], ["C", "2i", 0.0023, 0.0066, 0.4364], ["C", "2i", 0.0925, 0.0454, 0.0216], ["C", "2i", 0.2137, 0.5597, 0.0909], ["C", "2i", 0.3155, 0.4359, 0.1186], ["C", "2i", 0.3434, 0.2217, 0.7846], ["C", "2i", 0.3269, 0.6699, 0.122], ["C", "2i", 0.3507, 0.7098, 0.7979], ["C", "2i", 0.3565, 0.4667, 0.7898], ["C", "2i", 0.4592, 0.3424, 0.8172], ["C", "2i", 0.4676, 0.5778, 0.8224], ["O", "2i", 0.1245, 0.3743, 0.4013], ["O", "2i", 0.1368, 0.2259, 0.7421], ["O", "2i", 0.1439, 0.7217, 0.7554], ["O", "2i", 0.154, 0.6383, 0.4063], ["O", "2i", 0.464, 0.1136, 0.8062], ["O", "2i", 0.4675, 0.8101, 0.8244], ["O", "2i", 0.4998, 0.2242, 0.4951]], "relaxed_in": "r²SCAN+rVV10", "starting_structure": "a measured one from the Crystallography Open Database"}, "ground_state": {"method": "r²SCAN+rVV10", "program": "dft", "energy_above_hull_meV_per_atom": 93, "magnetic_order": "none"}, "notes_on_the_results": {"notes": ["By Löwdin's projections, N1's p orbital along the axis of Vzz holds 1.69 electrons, and the two across it 1.29 each on average; N2's p orbital along the axis of Vzz holds 1.70 electrons, and the two across it 1.30 each on average. These counts move charge from anions to cations, so they compare only between sites with like neighbours, and to about 0.03 electron. In our tests such counts followed large changes of a gradient, but not always those of about 10%.", "Where the asymmetry is near 1, Vzz's sign and axis say little.", "The remaining notes are on the crystal's structure and ground state.", "Its volume ends 6% smaller than in the measured structure from which it began. The calculation leaves out thermal and zero-point expansion."]}, "run_times": {"this_property": ["r²SCAN+rVV10 single point with electric field gradients (76 atoms, 64 k-points): 38 s on 16 vCPUs (AMD EPYC).", "r²SCAN+rVV10 single point (76 atoms, 64 k-points): 63 s on 16 vCPUs (AMD EPYC).", "Together these used 27 vCPU-minutes."]}}